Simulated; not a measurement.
{"formula": "RbLiThS3", "space_group": "Cmcm", "property": "effective masses", "method": {"name": "r²SCAN+rVV10 without spin–orbit coupling or phonons, as the bare bands' conductivity masses, averaged over each edge's carriers at 300 K", "program": "The DFT code and BoltzTraP2 26.3.1", "known_error": "We have no test on the bands of thorium, whose masses depend strongly on the functional."}, "notes": ["A carrier's mass is the harmonic mean over directions.", "The distance to the next band is the least at one k-point, among the states within 0.1 eV of the edge.", "In reality an actinide's 5f bands are much changed by spin–orbit coupling and by correlation, which are left out, so the figures for any edge that is made of them are only a rough guide.", "Coordinates of k are in the reciprocal axes of the conventional cell.", "The remaining notes are on the crystal's structure and ground state.", "The gap in r²SCAN+rVV10 is typically 20 to 30% too narrow, by our tests."], "structure": {"cell": {"a": 4.193, "b": 14.026, "c": 10.802}, "sites": [["Rb", "4c", 0, 0.2603, 0.25], ["Li", "4c", 0, 0.5389, 0.25], ["Th", "4a", 0, 0, 0], ["S", "4c", 0, 0.9479, 0.25], ["S", "8f", 0, 0.3765, 0.5569]], "relaxed_in": "r²SCAN+rVV10", "starting_structure": "a calculated one from the Open Quantum Materials Database"}, "values": {"electron_mass_mₑ": 1.0, "electron_masses_by_direction_mₑ": {"along a": 0.72, "along c": 1.0, "along b": 1.7}, "electron_density_of_states_mass_mₑ": 1.4, "effective_density_of_conduction_states_at_300_K_per_cm3": 4.1e+19, "conduction_bottom_at": "zone-boundary point k = (0, 1, 0)", "distance_to_the_next_conduction_band_eV": 0.19, "hole_mass_mₑ": 2.0, "hole_masses_by_direction_mₑ": {"along a": 1.1, "along b": 2.8, "along c": 4.5}, "hole_density_of_states_mass_mₑ": 4.6, "effective_density_of_valence_states_at_300_K_per_cm3": 2.5e+20, "valence_top_at": "zone-boundary point k = (0, 1, 0)", "distance_to_the_next_valence_band_eV": 0.0}, "ground_state": {"method": "r²SCAN+rVV10", "program": "dft", "energy_above_hull_meV_per_atom": 0, "magnetic_order": "none"}, "run_times": {"this_property": ["r²SCAN+rVV10 single point with band energies, 6 runs (12 atoms, 48 k-points): from 5 s (bands at 228 k-points) to 18 s (bands at 320 k-points) on 16 vCPUs, summing to 58 s.", "r²SCAN+rVV10 single point with band energies (12 atoms, 48 k-points, bands at 1 k-point): 18 s on 4 vCPUs (Intel Xeon).", "BoltzTraP2, band interpolation and Boltzmann transport (12 atoms, 8 bands, 629 irreducible k-points): 13 s on 4 vCPUs (AMD EPYC).", "Together these used 18 vCPU-minutes."]}}